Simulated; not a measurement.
{"formula": "Ba3Mn2PtO9", "space_group": "R-3m", "property": "Bader charges", "method": {"name": "r²SCAN+U (U = 1.7 eV on Mn), with Bader's analysis of the density", "program": "our DFT code", "known_error": "In our tests on over 100 crystals, our DFT code's and VASP's mean charges of an element differed by 0.01 e in the median, and by about 0.3 e at most, in perchlorates, where our DFT code's match a calculation with all the electrons."}, "notes": ["Sites are numbered by element in the order of the structure's list, and are given only where an element's atoms differ by 0.05 e or more.", "A Bader charge is not an oxidation state: in a salt it's usually smaller, and in an alloy it also counts how the atoms share the space.", "Our own script averages the atoms' charges, and gives any maximum of the density on a bond between two like atoms of a non-metal or metalloid to those atoms.", "The values leave out spin–orbit coupling.", "The remaining notes are on the crystal's structure and ground state.", "In our tests on oxides, the gap in r²SCAN with a U missed measured ones by 0.5 eV on average, and was about as often too wide as too narrow.", "With spin–orbit coupling a gap in r²SCAN+U is usually too narrow, so it needn't be nearer the real one than the gap without.", "r²SCAN+U can choose the wrong magnetic order, or give one to a crystal that really has none."], "structure": {"cell": {"a": 5.663, "c": 21.804}, "sites": [["Ba", "3a", 0, 0, 0], ["Ba", "6c", 0, 0, 0.2228], ["Mn", "6c", 0, 0, 0.3793], ["Pt", "3b", 0, 0, 0.5], ["O", "9e", 0.5, 0, 0], ["O", "18h", 0.1495, 0.8505, 0.5633]], "relaxed_in": "r²SCAN+U (U = 1.7 eV on Mn)", "starting_structure": "a guess, made by putting other elements into another crystal's structure, and relaxing or resizing it with learned potentials"}, "values": {"mean_charges_e": {"Ba": 1.63, "Mn": 1.96, "Pt": 1.45, "O": -1.14}, "charges_of_unlike_sites_e": {"O1": -1.24, "O2": -1.09}, "mean_basin_volumes_Å3": {"Ba": 22.0, "Mn": 6.7, "Pt": 12.5, "O": 12.2}}, "ground_state": {"method": "r²SCAN+U", "program": "our DFT code", "energy_above_hull_meV_per_atom": 7, "magnetic_order": "antiferromagnetic"}, "run_times": {"this_property": ["Our DFT code, r²SCAN+U single point with Bader charges (15 atoms, 196 k-points, spin-polarised): 80 s on 4 vCPUs (AMD EPYC)."]}}